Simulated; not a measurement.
{"material": "amorphous SiO₂/largely crystalline HfO₂ with an oxide layer of 75% Ti and 25% Ta", "family": "dipole layers between amorphous silica and largely crystalline hafnia", "design": {"dopant": "Ti", "codopant": "Ta", "share": 25}, "added_cations_1e14_per_cm2": {"Ta": 1.81, "Ti": 5.44}, "method": "Learned potentials made this structure. NEP89 quenched the two films, and PET-MAD relaxed them, and then, with every mass set to 25 u, melted the middle of the stack at 5000 K, held it at 3200 K for 4.5 ps, cooled it to 1400 K in 9 ps and then to 100 K, and relaxed it. r²SCAN at 500 eV (PAW, Γ point, dipole correction) then relaxed it for up to 12 steps, towards 0.12 eV/Å. Atoms tagged 0 stayed where the potentials put them, and those tagged 2 moved as one body. The undoped stacks' and crystalline oxides' values were calculated beforehand in the DFT code, with the same PAW files. A threshold shift is the vacuum step of a blank, which is the same stack with a layer of HfO₂, less this stack's.", "check_against_measurements": "This method missed its check: for six elements, differences between mean shifts were 0.32 V off, where 0.25 was allowed and predicting no change gives 0.44. That supports a large change's direction, and not its size. The other quantities are unchecked. Measured with Ti alone, in other stacks: about +0.25 V for 1 nm of its oxide (Maeng et al., Applied Physics Letters 96, 082905, 2010).", "limits": "There is no silicon channel, gate metal or fixed charge, and the layer was put at the interface by hand. The potentials have no explicit long-range electrostatics. PET-MAD's energies favour large dipoles more than r²SCAN's do, so it probably exaggerates differences between layers. The slab's free faces can set its gap. The melt's height is fixed by an assumed volume for each oxide, which the added thickness mostly repeats.", "note": "This is one small glass. Its step scatters from glass to glass by 0.6 to 1.2 V, depending on the layer, so only the mean of many is a prediction. A state's shares are as the DFT code divides it among the atoms, and another division would give other shares.", "zero_of_the_shifts": "The blank only adds HfO₂ to HfO₂, which should shift nothing, yet its vacuum step lies 0.26 ± 0.05 V from that of the stack with no layer, for an unknown cause. So the zero of these shifts is unsure by about that much, and those from the blank were mostly more negative than the measured ones.", "threshold_shift_of_all_cells_V": {"mean": -0.002, "standard_error": 0.066, "cells": 128, "mean_from_the_stack_with_no_layer": 0.263}, "r2SCAN": {"vacuum_step_hafnia_less_silica_eV": -0.895, "slab_gap_eV": 3.414, "highest_filled_state_shares": {"O": 0.94, "Si": 0.0, "Hf": 0.01, "Ti": 0.05, "Ta": 0.0}, "lowest_empty_state_shares": {"O": 0.2, "Si": 0.0, "Hf": 0.04, "Ti": 0.76, "Ta": 0.0}, "threshold_shift_V": -0.963, "largest_force_left_eV_per_angstrom": 0.771, "dopants": {"Ta": {"effective_coordination_number": 5.53, "oxygen_bond_angstrom": 1.961, "share_of_its_oxygens_on_Si": 0.18, "share_of_its_oxygens_on_Hf": 0.55}, "Ti": {"effective_coordination_number": 4.64, "oxygen_bond_angstrom": 1.877, "share_of_its_oxygens_on_Si": 0.18, "share_of_its_oxygens_on_Hf": 0.59}}, "Si_O_Si_bridges": 42, "oxygens_on_one_Si": 11, "O_O_bonds": 0}, "structure_from_the_learned_potentials": {"cell_angstrom": [10.5, 10.5, 29.0], "elements": "O O Si O Si O O O O O Si Si O O O O O O O Si O O Si O O O O O Si O O O O Si O Si O Si O O Si O O O Si O O O Si O Si Si Si Si Si O O O O O O O O O Si Si Si Si O Si O Si Hf O O O Hf Hf O O O O O O Hf Hf O O O O O O O O O O O O O O O Hf Hf O O Hf Hf O O Hf Hf O O O Hf O O Hf Hf Hf O Hf O O O O O Hf O O Hf Hf O Hf O O O O Hf Hf O O Hf Hf O O Ti O Ti Ti O O O Ti Ta Ti O O O Ta O O O Ti O O O O O", "tags": "0001001101111000001110110011010100000101011001001011111111001111100000001122122121212221211112212222221121111222212211221121211222112111121211121111111111111111111111111", "positions_angstrom": [[3.497, 2.172, 6.214], [4.709, 10.22, 8.541], [0.591, 2.062, 8.576], [7.408, 2.569, 9.188], [2.102, 1.363, 6.224], [1.678, 7.81, 5.116], [9.83, 0.25, 12.881], [3.019, 3.227, 11.137], [9.574, 1.588, 8.232], [7.908, 3.516, 15.306], [6.054, 3.397, 9.122], [10.083, 6.106, 12.087], [5.493, 3.798, 10.555], [1.025, 2.388, 5.559], [9.637, 4.157, 6.307], [4.038, 8.484, 5.768], [7.383, 0.137, 8.183], [5.687, 0.768, 6.374], [4.492, 8.589, 10.647], [4.164, 4.386, 11.286], [10.18, 6.14, 10.432], [10.448, 8.305, 8.849], [4.38, 10.34, 10.119], [9.3, 4.866, 12.756], [1.365, 6.654, 7.497], [8.922, 6.267, 7.928], [8.071, 7.591, 9.992], [2.283, 7.77, 9.778], [2.509, 8.99, 5.874], [7.738, 9.422, 11.845], [2.26, 10.498, 5.349], [5.496, 0.576, 11.001], [4.19, 7.248, 8.145], [8.236, 1.189, 9.051], [9.948, 6.637, 5.582], [6.011, 10.142, 7.516], [7.526, 5.428, 5.887], [3.796, 7.239, 9.73], [5.747, 3.474, 6.289], [5.171, 3.415, 15.912], [4.978, 2.168, 6.829], [8.981, 7.289, 12.466], [0.914, 2.044, 10.153], [4.911, 2.234, 8.472], [9.001, 5.64, 6.436], [6.305, 7.32, 12.021], [5.216, 6.1, 6.249], [1.629, 1.094, 7.773], [2.172, 1.808, 11.166], [0.963, 3.523, 7.936], [4.98, 8.193, 12.379], [9.428, 7.047, 9.269], [5.829, 9.996, 16.599], [5.732, 0.64, 12.646], [7.781, 7.872, 11.569], [3.923, 5.818, 10.431], [4.468, 4.794, 12.784], [4.773, 1.592, 13.486], [6.573, 4.87, 8.342], [2.074, 9.091, 7.427], [4.972, 0.89, 16.47], [8.709, 0.805, 10.526], [1.734, 1.309, 12.619], [5.323, 9.601, 13.063], [8.485, 0.336, 12.058], [6.244, 4.941, 6.735], [4.938, 7.596, 6.777], [1.471, 7.997, 8.422], [6.199, 8.6, 7.049], [1.042, 6.544, 5.898], [1.518, 5.007, 5.614], [0.704, 3.779, 6.334], [8.085, 6.504, 18.559], [1.097, 2.663, 20.143], [6.318, 6.536, 22.068], [9.818, 4.013, 21.879], [6.275, 3.857, 19.806], [8.068, 5.42, 22.361], [8.063, 9.3, 23.814], [7.936, 10.399, 20.185], [6.318, 4.011, 21.877], [8.068, 5.172, 20.189], [2.817, 6.535, 22.07], [8.314, 2.649, 19.808], [4.567, 5.421, 22.36], [1.066, 0.173, 22.346], [8.071, 6.861, 23.881], [9.744, 0.382, 18.467], [9.817, 1.292, 22.06], [1.152, 5.184, 20.221], [3.156, 3.581, 14.646], [6.233, 2.312, 18.413], [4.527, 2.661, 20.11], [4.565, 9.3, 23.818], [4.568, 6.86, 23.884], [0.837, 7.913, 19.452], [6.315, 9.264, 21.865], [4.566, 4.047, 23.83], [9.818, 6.538, 22.059], [4.565, 1.605, 23.875], [9.818, 9.267, 21.863], [6.318, 8.01, 23.451], [4.365, 7.117, 17.451], [4.568, 10.395, 20.206], [2.817, 9.261, 21.864], [8.427, 5.355, 14.507], [10.015, 4.003, 19.703], [10.5, 1.888, 15.044], [7.225, 9.763, 15.846], [1.066, 5.421, 22.359], [9.818, 8.008, 23.446], [1.068, 4.047, 23.831], [1.067, 1.604, 23.877], [2.619, 8.014, 17.846], [2.817, 8.01, 23.451], [2.816, 1.288, 22.059], [10.007, 4.682, 15.596], [4.428, 1.254, 18.638], [9.817, 2.754, 23.458], [6.317, 2.753, 23.457], [10.461, 2.977, 17.898], [1.117, 1.39, 18.654], [8.066, 4.046, 23.833], [6.948, 4.717, 17.913], [2.816, 4.011, 21.875], [4.397, 7.925, 19.592], [8.038, 7.856, 20.066], [4.566, 0.172, 22.345], [1.062, 6.86, 23.881], [6.317, 1.288, 22.062], [9.699, 9.208, 19.687], [2.901, 4.002, 19.735], [8.067, 1.605, 23.879], [2.684, 9.058, 19.668], [1.005, 10.385, 20.224], [4.683, 5.126, 20.128], [1.11, 6.88, 16.129], [1.066, 9.299, 23.817], [2.118, 7.248, 14.267], [8.067, 0.174, 22.345], [6.315, 7.354, 18.169], [2.863, 2.571, 18.218], [6.197, 8.853, 19.78], [2.817, 2.754, 23.455], [3.768, 7.459, 13.052], [6.376, 5.466, 14.636], [3.828, 2.017, 15.033], [1.678, 9.092, 14.004], [8.003, 1.24, 18.733], [9.675, 3.009, 16.1], [6.265, 10.217, 18.226], [2.984, 0.522, 10.459], [2.741, 5.476, 18.146], [6.766, 3.262, 16.718], [0.855, 0.364, 14.154], [4.659, 4.892, 14.63], [9.971, 5.644, 18.315], [2.723, 0.082, 18.37], [7.267, 1.14, 12.808], [1.211, 6.58, 17.94], [4.822, 8.749, 16.47], [8.577, 7.164, 15.379], [0.963, 6.42, 12.881], [8.834, 8.811, 16.035], [8.184, 1.908, 17.017], [10.159, 9.778, 15.426], [3.796, 6.292, 15.575], [2.392, 0.92, 15.226], [9.138, 8.254, 17.846]]}, "structure_after_r2SCAN": {"cell_angstrom": [10.5, 10.5, 29.0], "elements": "O O Si O Si O O O O O Si Si O O O O O O O Si O O Si O O O O O Si O O O O Si O Si O Si O O Si O O O Si O O O Si O Si Si Si Si Si O O O O O O O O O Si Si Si Si O Si O Si Hf O O O Hf Hf O O O O O O Hf Hf O O O O O O O O O O O O O O O Hf Hf O O Hf Hf O O Hf Hf O O O Hf O O Hf Hf Hf O Hf O O O O O Hf O O Hf Hf O Hf O O O O Hf Hf O O Hf Hf O O Ti O Ti Ti O O O Ti Ta Ti O O O Ta O O O Ti O O O O O", "tags": "0001001101111000001110110011010100000101011001001011111111001111100000001122122121212221211112212222221121111222212211221121211222112111121211121111111111111111111111111", "positions_angstrom": [[3.497, 2.172, 6.214], [4.709, 10.22, 8.541], [0.591, 2.062, 8.576], [7.432, 2.572, 9.222], [2.102, 1.363, 6.224], [1.678, 7.81, 5.116], [10.009, 0.568, 12.679], [3.025, 3.286, 10.984], [9.574, 1.588, 8.232], [8.022, 3.304, 14.674], [6.073, 3.389, 9.11], [10.17, 5.831, 11.909], [5.542, 3.793, 10.549], [1.025, 2.388, 5.559], [9.637, 4.157, 6.307], [4.038, 8.484, 5.768], [7.383, 0.137, 8.183], [5.687, 0.768, 6.374], [4.529, 8.605, 10.596], [4.19, 4.396, 11.197], [10.224, 6.075, 10.294], [10.448, 8.305, 8.849], [4.424, 10.34, 10.098], [9.452, 4.519, 12.449], [1.365, 6.654, 7.497], [8.922, 6.267, 7.928], [8.161, 7.642, 10.062], [2.285, 7.755, 9.778], [2.509, 8.99, 5.874], [8.18, 9.256, 12.203], [2.26, 10.498, 5.349], [5.639, 0.524, 10.878], [4.19, 7.248, 8.145], [8.236, 1.189, 9.051], [9.948, 6.637, 5.582], [6.011, 10.142, 7.516], [7.526, 5.428, 5.887], [3.802, 7.256, 9.718], [5.747, 3.474, 6.289], [4.975, 3.271, 15.735], [4.978, 2.168, 6.829], [8.936, 6.86, 12.504], [0.917, 2.013, 10.147], [4.911, 2.234, 8.472], [9.001, 5.64, 6.436], [6.373, 7.386, 12.011], [5.216, 6.1, 6.249], [1.629, 1.094, 7.773], [2.236, 1.844, 11.094], [0.963, 3.523, 7.936], [5.026, 8.233, 12.302], [9.444, 7.054, 9.243], [5.869, 9.904, 16.112], [5.805, 0.669, 12.516], [7.91, 7.8, 11.657], [3.967, 5.819, 10.357], [4.487, 4.821, 12.686], [4.819, 1.708, 13.191], [6.573, 4.87, 8.342], [2.074, 9.091, 7.427], [5.038, 0.797, 15.963], [8.642, 0.574, 10.454], [1.928, 1.363, 12.576], [5.34, 9.655, 12.971], [8.603, 0.315, 12.041], [6.244, 4.941, 6.735], [4.938, 7.596, 6.777], [1.471, 7.997, 8.422], [6.199, 8.6, 7.049], [1.042, 6.544, 5.898], [1.518, 5.007, 5.614], [0.704, 3.779, 6.334], [8.143, 6.57, 17.873], [1.139, 2.756, 19.591], [6.357, 6.633, 21.518], [9.857, 4.11, 21.328], [6.342, 3.925, 19.254], [8.106, 5.517, 21.81], [8.102, 9.396, 23.263], [7.952, 10.465, 19.669], [6.356, 4.108, 21.326], [8.098, 5.251, 19.644], [2.856, 6.632, 21.519], [8.318, 2.71, 19.328], [4.606, 5.518, 21.81], [1.105, 0.27, 21.795], [8.109, 6.958, 23.33], [9.746, 0.487, 17.966], [9.855, 1.389, 21.51], [1.194, 5.303, 19.625], [3.048, 3.519, 14.402], [6.284, 2.337, 17.903], [4.556, 2.738, 19.556], [4.604, 9.397, 23.267], [4.606, 6.957, 23.333], [0.864, 8.001, 19.015], [6.353, 9.36, 21.314], [4.604, 4.144, 23.279], [9.856, 6.635, 21.508], [4.604, 1.702, 23.324], [9.856, 9.363, 21.312], [6.357, 8.107, 22.9], [4.393, 7.088, 17.157], [4.61, 10.493, 19.638], [2.856, 9.358, 21.313], [8.455, 5.189, 14.152], [9.993, 4.092, 19.19], [10.706, 1.62, 15.087], [7.228, 9.664, 15.279], [1.105, 5.518, 21.808], [9.856, 8.105, 22.895], [1.107, 4.144, 23.28], [1.105, 1.701, 23.326], [2.655, 8.047, 17.418], [2.856, 8.107, 22.9], [2.855, 1.384, 21.508], [10.004, 4.618, 15.182], [4.458, 1.336, 18.073], [9.856, 2.851, 22.908], [6.356, 2.85, 22.906], [10.4, 3.066, 17.444], [1.127, 1.47, 18.1], [8.104, 4.143, 23.282], [7.102, 4.704, 17.386], [2.854, 4.108, 21.324], [4.432, 8.013, 19.14], [8.128, 7.922, 19.483], [4.604, 0.268, 21.794], [1.101, 6.956, 23.33], [6.355, 1.385, 21.512], [9.727, 9.301, 19.164], [2.946, 4.021, 19.199], [8.105, 1.701, 23.328], [2.733, 9.184, 19.153], [1.051, 10.496, 19.676], [4.75, 5.21, 19.554], [1.102, 6.849, 15.799], [1.104, 9.396, 23.266], [2.147, 7.173, 14.03], [8.105, 0.271, 21.794], [6.326, 7.332, 17.762], [2.872, 2.627, 17.66], [6.283, 8.882, 19.277], [2.856, 2.85, 22.904], [3.815, 7.444, 12.864], [6.4, 5.0, 14.734], [3.785, 1.926, 14.731], [1.767, 9.022, 13.619], [7.988, 1.306, 18.242], [9.681, 2.9, 15.682], [6.39, 10.178, 17.687], [3.056, 0.555, 10.424], [2.853, 5.514, 17.69], [6.762, 3.368, 16.087], [0.973, 0.247, 13.934], [4.535, 4.715, 14.503], [10.007, 5.72, 17.824], [2.745, 0.152, 17.82], [7.342, 1.078, 12.732], [1.272, 6.591, 17.64], [4.867, 8.651, 16.036], [8.336, 6.879, 15.447], [1.035, 6.26, 12.669], [8.782, 8.682, 15.55], [8.173, 1.995, 16.515], [10.127, 9.53, 14.829], [3.791, 6.223, 15.266], [2.502, 0.725, 15.065], [9.185, 8.414, 17.333]]}, "run_times": ["melt and quench of 2 cells with the learned potential PET-MAD, 64 runs (169 atoms): 2,321 to 8,262 s each on 4 vCPUs (AMD EPYC, Intel Xeon).", "r²SCAN relaxation, 128 runs (169 atoms): 108 to 1,834 s each on 16 vCPUs (AMD EPYC, Intel Xeon).", "HSE06 single point, 4 runs (169 atoms): 456 to 996 s each on 16 vCPUs (AMD EPYC, Intel Xeon)."]}